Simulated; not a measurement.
{"series": "the step Si–Si + a free H atom → Si• + H–Si, or a bridge of H, at the O vacancy of amorphous SiO₂ in a stack of amorphous SiO₂ on monolayer MoS₂, by its depth at interface 1, monolayer MoS₂ under amorphous SiO₂", "what_changes": "its depth, and with it the local bonds and strain, which differ from site to site", "about": "These values are gathered from the members' own records, and the series may have further members that aren't given here. A pair of members is compared in the methods that have both. The methods disagree on it if two put it in opposite orders, each by more than any stated margin, and it's otherwise too close to tell if one is within that margin. Signs are counted likewise. A percentage is null where the mean size is within the margin. Agreement between methods doesn't show that they're right.", "quantities": [{"quantity": "the barrier from the start, in eV", "methods_and_checks": ["Plane-wave PAW DFT, with waves that fade out about a cutoff of 510 eV and end at 561, the one k-point (¼, ¼, ¼) and 0.01 eV of Gaussian smearing. A learned potential proposed each route, and r²SCAN and HSE06 each relaxed its ends and its elastic band, unless a member's note says otherwise. The other hybrids are single points on HSE06's path, and the other functionals on r²SCAN's. Each member has its own lowest route, so the partner atoms can differ, as well as what the series changes. A route has a start and an end. Each is this route's own local minimum, with the reactants or the products side by side, and their lowest form can lie well under it. A site alone was relaxed once from the clean stack's structure, with no search for lower forms. In this stack r²SCAN has rVV10 and HSE06 has D3(BJ), and the others have no dispersion. Against 10 measured activation energies of H₂'s reaction with dangling bonds and of the H's loss, with zero-point terms, HSE06 was 0.35 eV off on average (16% of their size). That missed our marks, but beat predicting no change between like cases. The others' mean misses were: HISS 0.36 eV (17%), r²SCAN 0.39 eV (18%). At the Si and Ge of a channel, its barriers counted from H₂ in the gas were on average 0.33 eV too low (21%), and its energies to free an H atom 0.48 eV too high (18%). Some of the measured barriers count from H₂ dissolved in the oxide, which could move that first error by 0.1 eV (6%) either way. Those are all in Si, SiGe, SiC or SiO₂, and no other material's, passivant's or step's energy was checked."], "members": [{"member": "at a depth of 4.5 Å (O130, which was bonded to four O)", "note": "In HSE06 and r²SCAN an atom over 5 Å away moves by over 0.4 Å between the ends, so the energies may include a change in the stack itself. In HSE06 the start lies under 0.03 eV below the top, and so is hardly a minimum. In r²SCAN the start reacted as it relaxed, so it was relaxed again with Si80–H184 held apart, at about a learned potential's distance. It is no minimum, and energies that count from it depend on that distance. In r²SCAN the program warned that the band's barrier is doubtful. In r²SCAN no point of the path is higher than its start, which stands for the top.", "HSE06": 0.0, "HISS": 0.01, "LC-ωPBE": 0.01, "r²SCAN": 0.0, "RPBE": 0.0}, {"member": "at a depth of 8.0 Å (O97, which was bonded to four O)", "note": "In HSE06 and r²SCAN an atom over 5 Å away moves by over 0.4 Å between the ends, so the energies may include a change in the stack itself. In r²SCAN the start lies under 0.03 eV below the top, and so is hardly a minimum.", "HSE06": 0.05, "HISS": 0.05, "LC-ωPBE": 0.06, "r²SCAN": 0.01, "RPBE": 0.0}], "agreement": {"margin": 0.05, "all methods": {"on_each_member's_sign": {"agree": 0, "disagree": 0, "too_close_to_tell": 2}, "on_each_pair's_order": {"agree": 0, "disagree": 0, "too_close_to_tell": 1}}, "HISS against HSE06": {"on_each_member's_sign": {"agree": 0, "disagree": 0, "too_close_to_tell": 2}, "on_each_pair's_order": {"agree": 0, "disagree": 0, "too_close_to_tell": 1}, "mean_difference": 0.005, "mean_absolute_difference_as_percent_of_the_mean_size": null, "mean_absolute_difference_in_changes_between_members_as_percent_of_their_mean_size": null}, "LC-ωPBE against HSE06": {"on_each_member's_sign": {"agree": 0, "disagree": 0, "too_close_to_tell": 2}, "on_each_pair's_order": {"agree": 0, "disagree": 0, "too_close_to_tell": 1}, "mean_difference": 0.01, "mean_absolute_difference_as_percent_of_the_mean_size": null, "mean_absolute_difference_in_changes_between_members_as_percent_of_their_mean_size": null}, "r²SCAN against HSE06": {"on_each_member's_sign": {"agree": 0, "disagree": 0, "too_close_to_tell": 2}, "on_each_pair's_order": {"agree": 0, "disagree": 0, "too_close_to_tell": 1}, "mean_difference": -0.02, "mean_absolute_difference_as_percent_of_the_mean_size": null, "mean_absolute_difference_in_changes_between_members_as_percent_of_their_mean_size": null}, "RPBE against HSE06": {"on_each_member's_sign": {"agree": 0, "disagree": 0, "too_close_to_tell": 2}, "on_each_pair's_order": {"agree": 0, "disagree": 0, "too_close_to_tell": 1}, "mean_difference": -0.025, "mean_absolute_difference_as_percent_of_the_mean_size": null, "mean_absolute_difference_in_changes_between_members_as_percent_of_their_mean_size": null}}}, {"quantity": "the reverse barrier, in eV", "methods_and_checks": ["Plane-wave PAW DFT, with waves that fade out about a cutoff of 510 eV and end at 561, the one k-point (¼, ¼, ¼) and 0.01 eV of Gaussian smearing. A learned potential proposed each route, and r²SCAN and HSE06 each relaxed its ends and its elastic band, unless a member's note says otherwise. The other hybrids are single points on HSE06's path, and the other functionals on r²SCAN's. Each member has its own lowest route, so the partner atoms can differ, as well as what the series changes. A route has a start and an end. Each is this route's own local minimum, with the reactants or the products side by side, and their lowest form can lie well under it. A site alone was relaxed once from the clean stack's structure, with no search for lower forms. In this stack r²SCAN has rVV10 and HSE06 has D3(BJ), and the others have no dispersion. Against 10 measured activation energies of H₂'s reaction with dangling bonds and of the H's loss, with zero-point terms, HSE06 was 0.35 eV off on average (16% of their size). That missed our marks, but beat predicting no change between like cases. The others' mean misses were: HISS 0.36 eV (17%), r²SCAN 0.39 eV (18%). At the Si and Ge of a channel, its barriers counted from H₂ in the gas were on average 0.33 eV too low (21%), and its energies to free an H atom 0.48 eV too high (18%). Some of the measured barriers count from H₂ dissolved in the oxide, which could move that first error by 0.1 eV (6%) either way. Those are all in Si, SiGe, SiC or SiO₂, and no other material's, passivant's or step's energy was checked."], "members": [{"member": "at a depth of 4.5 Å (O130, which was bonded to four O)", "note": "In HSE06 and r²SCAN an atom over 5 Å away moves by over 0.4 Å between the ends, so the energies may include a change in the stack itself. In HSE06 the start lies under 0.03 eV below the top, and so is hardly a minimum. In r²SCAN the start reacted as it relaxed, so it was relaxed again with Si80–H184 held apart, at about a learned potential's distance. It is no minimum, and energies that count from it depend on that distance. In r²SCAN the program warned that the band's barrier is doubtful. In r²SCAN no point of the path is higher than its start, which stands for the top.", "HSE06": 0.77, "HISS": 0.84, "LC-ωPBE": 0.8, "r²SCAN": 0.79, "RPBE": 0.94}, {"member": "at a depth of 8.0 Å (O97, which was bonded to four O)", "note": "In HSE06 and r²SCAN an atom over 5 Å away moves by over 0.4 Å between the ends, so the energies may include a change in the stack itself. In r²SCAN the start lies under 0.03 eV below the top, and so is hardly a minimum.", "HSE06": 1.61, "HISS": 1.81, "LC-ωPBE": 1.75, "r²SCAN": 1.63, "RPBE": 2.03}], "agreement": {"margin": 0.05, "all methods": {"on_each_member's_sign": {"agree": 2, "disagree": 0}, "on_each_pair's_order": {"agree": 1, "disagree": 0}}, "HISS against HSE06": {"on_each_member's_sign": {"agree": 2, "disagree": 0}, "on_each_pair's_order": {"agree": 1, "disagree": 0}, "mean_difference": 0.135, "mean_absolute_difference_as_percent_of_the_mean_size": 11.3, "mean_absolute_difference_in_changes_between_members_as_percent_of_their_mean_size": 15.5}, "LC-ωPBE against HSE06": {"on_each_member's_sign": {"agree": 2, "disagree": 0}, "on_each_pair's_order": {"agree": 1, "disagree": 0}, "mean_difference": 0.085, "mean_absolute_difference_as_percent_of_the_mean_size": 7.1, "mean_absolute_difference_in_changes_between_members_as_percent_of_their_mean_size": 13.1}, "r²SCAN against HSE06": {"on_each_member's_sign": {"agree": 2, "disagree": 0}, "on_each_pair's_order": {"agree": 1, "disagree": 0}, "mean_difference": 0.02, "mean_absolute_difference_as_percent_of_the_mean_size": 1.7, "mean_absolute_difference_in_changes_between_members_as_percent_of_their_mean_size": 0.0}, "RPBE against HSE06": {"on_each_member's_sign": {"agree": 2, "disagree": 0}, "on_each_pair's_order": {"agree": 1, "disagree": 0}, "mean_difference": 0.295, "mean_absolute_difference_as_percent_of_the_mean_size": 24.8, "mean_absolute_difference_in_changes_between_members_as_percent_of_their_mean_size": 29.8}}}, {"quantity": "the reaction energy, in eV", "methods_and_checks": ["Plane-wave PAW DFT, with waves that fade out about a cutoff of 510 eV and end at 561, the one k-point (¼, ¼, ¼) and 0.01 eV of Gaussian smearing. A learned potential proposed each route, and r²SCAN and HSE06 each relaxed its ends and its elastic band, unless a member's note says otherwise. The other hybrids are single points on HSE06's path, and the other functionals on r²SCAN's. Each member has its own lowest route, so the partner atoms can differ, as well as what the series changes. A route has a start and an end. Each is this route's own local minimum, with the reactants or the products side by side, and their lowest form can lie well under it. A site alone was relaxed once from the clean stack's structure, with no search for lower forms. In this stack r²SCAN has rVV10 and HSE06 has D3(BJ), and the others have no dispersion. Against 10 measured activation energies of H₂'s reaction with dangling bonds and of the H's loss, with zero-point terms, HSE06 was 0.35 eV off on average (16% of their size). That missed our marks, but beat predicting no change between like cases. The others' mean misses were: HISS 0.36 eV (17%), r²SCAN 0.39 eV (18%). At the Si and Ge of a channel, its barriers counted from H₂ in the gas were on average 0.33 eV too low (21%), and its energies to free an H atom 0.48 eV too high (18%). Some of the measured barriers count from H₂ dissolved in the oxide, which could move that first error by 0.1 eV (6%) either way. Those are all in Si, SiGe, SiC or SiO₂, and no other material's, passivant's or step's energy was checked."], "members": [{"member": "at a depth of 4.5 Å (O130, which was bonded to four O)", "note": "In HSE06 and r²SCAN an atom over 5 Å away moves by over 0.4 Å between the ends, so the energies may include a change in the stack itself. In HSE06 the start lies under 0.03 eV below the top, and so is hardly a minimum. In r²SCAN the start reacted as it relaxed, so it was relaxed again with Si80–H184 held apart, at about a learned potential's distance. It is no minimum, and energies that count from it depend on that distance. In r²SCAN the program warned that the band's barrier is doubtful. In r²SCAN no point of the path is higher than its start, which stands for the top.", "HSE06": -0.76, "HISS": -0.83, "LC-ωPBE": -0.79, "r²SCAN": -0.79, "RPBE": -0.94}, {"member": "at a depth of 8.0 Å (O97, which was bonded to four O)", "note": "In HSE06 and r²SCAN an atom over 5 Å away moves by over 0.4 Å between the ends, so the energies may include a change in the stack itself. In r²SCAN the start lies under 0.03 eV below the top, and so is hardly a minimum.", "HSE06": -1.56, "HISS": -1.75, "LC-ωPBE": -1.69, "r²SCAN": -1.61, "RPBE": -2.03}], "agreement": {"margin": 0.05, "all methods": {"on_each_member's_sign": {"agree": 2, "disagree": 0}, "on_each_pair's_order": {"agree": 1, "disagree": 0}}, "HISS against HSE06": {"on_each_member's_sign": {"agree": 2, "disagree": 0}, "on_each_pair's_order": {"agree": 1, "disagree": 0}, "mean_difference": -0.13, "mean_absolute_difference_as_percent_of_the_mean_size": 11.2, "mean_absolute_difference_in_changes_between_members_as_percent_of_their_mean_size": 15.0}, "LC-ωPBE against HSE06": {"on_each_member's_sign": {"agree": 2, "disagree": 0}, "on_each_pair's_order": {"agree": 1, "disagree": 0}, "mean_difference": -0.08, "mean_absolute_difference_as_percent_of_the_mean_size": 6.9, "mean_absolute_difference_in_changes_between_members_as_percent_of_their_mean_size": 12.5}, "r²SCAN against HSE06": {"on_each_member's_sign": {"agree": 2, "disagree": 0}, "on_each_pair's_order": {"agree": 1, "disagree": 0}, "mean_difference": -0.04, "mean_absolute_difference_as_percent_of_the_mean_size": 3.4, "mean_absolute_difference_in_changes_between_members_as_percent_of_their_mean_size": 2.5}, "RPBE against HSE06": {"on_each_member's_sign": {"agree": 2, "disagree": 0}, "on_each_pair's_order": {"agree": 1, "disagree": 0}, "mean_difference": -0.325, "mean_absolute_difference_as_percent_of_the_mean_size": 28.0, "mean_absolute_difference_in_changes_between_members_as_percent_of_their_mean_size": 36.2}}}, {"quantity": "the top's height over the separated reactants, with the site neutral, any molecule in the gas and any carrier at the band edge of monolayer MoS₂, in eV", "methods_and_checks": ["Plane-wave PAW DFT, with waves that fade out about a cutoff of 510 eV and end at 561, the one k-point (¼, ¼, ¼) and 0.01 eV of Gaussian smearing. A learned potential proposed each route, and r²SCAN and HSE06 each relaxed its ends and its elastic band, unless a member's note says otherwise. The other hybrids are single points on HSE06's path, and the other functionals on r²SCAN's. Each member has its own lowest route, so the partner atoms can differ, as well as what the series changes. A route has a start and an end. Each is this route's own local minimum, with the reactants or the products side by side, and their lowest form can lie well under it. A site alone was relaxed once from the clean stack's structure, with no search for lower forms. In this stack r²SCAN has rVV10 and HSE06 has D3(BJ), and the others have no dispersion. Against 10 measured activation energies of H₂'s reaction with dangling bonds and of the H's loss, with zero-point terms, HSE06 was 0.35 eV off on average (16% of their size). That missed our marks, but beat predicting no change between like cases. The others' mean misses were: HISS 0.36 eV (17%), r²SCAN 0.39 eV (18%). At the Si and Ge of a channel, its barriers counted from H₂ in the gas were on average 0.33 eV too low (21%), and its energies to free an H atom 0.48 eV too high (18%). Some of the measured barriers count from H₂ dissolved in the oxide, which could move that first error by 0.1 eV (6%) either way. Those are all in Si, SiGe, SiC or SiO₂, and no other material's, passivant's or step's energy was checked."], "members": [{"member": "at a depth of 4.5 Å (O130, which was bonded to four O)", "note": "In HSE06 and r²SCAN an atom over 5 Å away moves by over 0.4 Å between the ends, so the energies may include a change in the stack itself. In HSE06 the start lies under 0.03 eV below the top, and so is hardly a minimum. In r²SCAN the start reacted as it relaxed, so it was relaxed again with Si80–H184 held apart, at about a learned potential's distance. It is no minimum, and energies that count from it depend on that distance. In r²SCAN the program warned that the band's barrier is doubtful. In r²SCAN no point of the path is higher than its start, which stands for the top.", "HSE06": 0.04, "HISS": 0.14, "LC-ωPBE": 0.14, "r²SCAN": -0.1, "RPBE": 0.27}, {"member": "at a depth of 8.0 Å (O97, which was bonded to four O)", "note": "In HSE06 and r²SCAN an atom over 5 Å away moves by over 0.4 Å between the ends, so the energies may include a change in the stack itself. In r²SCAN the start lies under 0.03 eV below the top, and so is hardly a minimum.", "HSE06": 0.09, "HISS": 0.2, "LC-ωPBE": 0.22, "r²SCAN": -0.07, "RPBE": 0.29}], "agreement": {"margin": 0.05, "all methods": {"on_each_member's_sign": {"agree": 0, "disagree": 2}, "on_each_pair's_order": {"agree": 0, "disagree": 0, "too_close_to_tell": 1}}, "HISS against HSE06": {"on_each_member's_sign": {"agree": 1, "disagree": 0, "too_close_to_tell": 1}, "on_each_pair's_order": {"agree": 0, "disagree": 0, "too_close_to_tell": 1}, "mean_difference": 0.105, "mean_absolute_difference_as_percent_of_the_mean_size": 161.5, "mean_absolute_difference_in_changes_between_members_as_percent_of_their_mean_size": null}, "LC-ωPBE against HSE06": {"on_each_member's_sign": {"agree": 1, "disagree": 0, "too_close_to_tell": 1}, "on_each_pair's_order": {"agree": 0, "disagree": 0, "too_close_to_tell": 1}, "mean_difference": 0.115, "mean_absolute_difference_as_percent_of_the_mean_size": 176.9, "mean_absolute_difference_in_changes_between_members_as_percent_of_their_mean_size": null}, "r²SCAN against HSE06": {"on_each_member's_sign": {"agree": 0, "disagree": 1, "too_close_to_tell": 1}, "on_each_pair's_order": {"agree": 0, "disagree": 0, "too_close_to_tell": 1}, "mean_difference": -0.15, "mean_absolute_difference_as_percent_of_the_mean_size": 230.8, "mean_absolute_difference_in_changes_between_members_as_percent_of_their_mean_size": null}, "RPBE against HSE06": {"on_each_member's_sign": {"agree": 1, "disagree": 0, "too_close_to_tell": 1}, "on_each_pair's_order": {"agree": 0, "disagree": 0, "too_close_to_tell": 1}, "mean_difference": 0.215, "mean_absolute_difference_as_percent_of_the_mean_size": 330.8, "mean_absolute_difference_in_changes_between_members_as_percent_of_their_mean_size": null}}}]}